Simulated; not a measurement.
{"formula": "Ag4Au4Sn", "space_group": "I4/mmm", "property": "Mössbauer parameters", "of": {"nucleus": "197Au"}, "method": {"name": "r²SCAN", "program": "dft", "known_error": "Those of linear gold(I) were 11 to 38% too small, and those of square-planar gold(III) up to 1.9 mm/s off, most of all where the measured one is near zero."}, "notes": ["Spin–orbit coupling is left out, which can move the gradients at and beside Au and Sn. In our tests it moved some heavy elements' by next to nothing, and Bi's in Bi₂Se₃ by over half."], "values": {"sites": {"Au": {"isomer_shift_mm_per_s": null, "quadrupole_splitting_mm_per_s": -0.32, "Vzz_1e21_V_per_m2": -3.0, "asymmetry": 0.2, "Vzz_axis": "along c"}}}, "structure": {"cell": {"a": 8.686, "c": 4.294}, "sites": [["Ag", "8h", 0.3313, 0.3313, 0], ["Au", "8i", 0.3336, 0, 0], ["Sn", "2a", 0, 0, 0]], "relaxed_in": "r²SCAN", "starting_structure": "a calculated one from the Alexandria database"}, "ground_state": {"method": "r²SCAN", "program": "dft", "energy_above_hull_meV_per_atom": 47, "magnetic_order": "none"}, "notes_on_the_results": {"notes": ["The parameters are for atoms at rest. Velocities are for the γ ray of 77.3 keV. The splitting has the sign of eQVzz, for the ground level's tabulated quadrupole moment Q of +547 mb (Stone, IAEA, INDC(NDS)-0833, 2021).", "At Au the isomer shift comes out as +0.49 mm/s.", "By Löwdin's projections in the DFT code, Au's d orbitals hold 9.77 electrons, and dxy + dx²−y² − (dxz + dyz)/2 − dz² is −0.02, with z along the axis of Vzz. These counts move charge from anions to cations, so they compare only between sites with like neighbours, and to about 0.03 electron. A positive imbalance makes Vzz more positive, but uneven p orbitals, which aren't counted, often outweigh it.", "The isomer shift is against a source in Pt, from the density at the nucleus by a straight line that is fitted to the measured shifts of 12 sites. It misses those by nearly a fifth of their range, so the shift isn't given as a value.", "The remaining notes are on the crystal's structure and ground state.", "Another structure of this formula, one from Alexandria in space group I4/mmm too but with its atoms arranged differently, lies 8 meV per atom below the crystal."]}, "run_times": {"this_property": ["r²SCAN single point with electric field gradients (9 atoms, 2,560 k-points): 2.3 min on 4 vCPUs (Intel Xeon).", "r²SCAN single point with electric field gradients on a coarser k-mesh as a check (9 atoms, 1,215 k-points): 48 s on 4 vCPUs (Intel Xeon).", "r²SCAN single point (9 atoms, 648 k-points): 44 s on 4 vCPUs (Intel Xeon).", "Together these used 15 vCPU-minutes."]}}